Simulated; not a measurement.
{"formula": "Ta2Nb3Au", "space_group": "P4/mmm", "property": "optical response and colour of a metal", "method": {"name": "r²SCAN", "program": "dft", "known_error": "In our tests on 21 metals, its reflectance near 633 nm missed the measured one by 4 percentage points in the median, but by 19 to 28 in copper, TiN and AuAl₂, and in an earlier test by 38 in VN."}, "notes": ["The spectrum is that of independent particles, without local fields or spin–orbit coupling. The free electrons' damping isn't calculated, but taken as 0.1 eV. The transitions between bands are smeared by 0.1 eV, and their lifetimes, which would smooth peaks and dips, are left out.", "A reflectance is a flat surface's at normal incidence, and the colour is that of its mirror reflection in daylight. They and ε are means over polarisations. The film is free-standing and has that mean ε, and the sunlight is AM1.5G. The sphere is far smaller than the wavelength, and a value for a range is a mean over photon energy.", "The lowest plasmon is taken as the first energy at which ε₁ rises through zero with an ε₂ under 2, or under 5 if that zero is sharp. The strongest peak of energy loss can lie far higher. Over 8 eV ε₁ often grazes zero, so the plasmon can be many eV wide, and another zero could have counted. Its energy hasn't been tested against measurement."], "structure": {"cell": {"a": 3.355, "c": 9.552}, "sites": [["Ta", "2g", 0, 0, 0.1702], ["Nb", "1c", 0.5, 0.5, 0], ["Nb", "2h", 0.5, 0.5, 0.3299], ["Au", "1b", 0, 0, 0.5]], "relaxed_in": "r²SCAN", "starting_structure": "a calculated one from the Alexandria database"}, "values": {"unscreened_plasma_energy_of_free_electrons_eV": 5.13, "least_unscreened_plasma_energy_over_polarisations_eV": 4.13, "polarisation_of_plasmon_and_onset": "across c", "lowest_plasmon_eV": 15.17, "interband_onset_eV": null, "reflectance_percent": {"450 nm": 53, "550 nm": 54, "633 nm": 59, "650 nm": 60}, "permittivity_at_633_nm": {"ε1": -5.5, "ε2": 19}, "interband_ε2": {"0.5 eV": 118, "0.75 eV": 71, "1 eV": 51, "1.25 eV": 37, "1.5 eV": 26, "2 eV": 18, "3 eV": 15, "5 eV": 13}, "plasmonic_quality_−ε1/ε2_at_633_nm": 0.29, "colour_CIELAB": {"L*": 79, "a*": 2, "b*": 2, "C*": 3}, "sunlight_absorbed_by_an_opaque_piece_percent": 34, "daylight_through_a_10_nm_film_percent": 24, "width_of_hyperbolic_range_eV": 0.0, "absorption_of_a_small_sphere_in_water_um2_per_um3": {"400 to 700 nm": 15, "700 to 1350 nm": 3.9}, "mean_interband_ε2_from_800_to_2500_nm": 55}, "ground_state": {"method": "r²SCAN", "program": "dft", "energy_above_hull_meV_per_atom": 66, "magnetic_order": "none"}, "notes_on_the_results": {"notes": ["The free electrons' plasma energy is 5.13 eV (5.6 across c and 4.1 along c). The plasmon is given for light polarised across c, where the crystal conducts best. That polarisation's ε₁ first rises through zero at 2.29 eV, but with an ε₂ of 18 that is too damped to count as a plasmon. The lowest zero that is sharp, or has little loss, is the plasmon at 15.17 eV.", "For light polarised across c, the ε₂ of the transitions between bands is already over 1 at 0.3 eV, the lowest energy that is looked at, so no onset is given. A clear window, in which it stays under 1 just above the plasmon, is looked for only where the plasmon lies under 5 eV.", "At 633 nm, depending on the polarisation, it reflects 56% across c and 64% along c, a contrast of 8 points.", "The absorption of a small sphere of it in water has no strong, clear peak between 0.5 and 5 eV, but rises to 42 μm² per μm³ by 5 eV. The sphere's plasmon needs ε₁ near −3.5 and a small ε₂.", "From 2.87 eV to 3.67 eV, ε₁ is negative for one polarisation and positive for another, and that is the widest of several such stretches. But to count as hyperbolic it has to be larger in size than ε₂ in both, and no such range is 0.05 eV wide. Within that stretch it comes nearest at 3.20 eV, where ε is 2.3 + 16i across c and −3.0 + 15i along c."]}, "run_times": {"this_property": ["r²SCAN single point with independent-particle optics (6 atoms, 588 k-points, 147-point k-mesh for the optics, 102 bands, k·p interpolation between the k-points): 53 s on 4 vCPUs (AMD EPYC)."]}}